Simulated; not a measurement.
{"formula": "NaLi2MnO4", "space_group": "Pmn2_1", "property": "relaxed structure and formation energy", "method": {"name": "r²SCAN+U (U = 1.7 eV on Mn)", "program": "dft", "known_error": "On oxides and halides with a U in our tests, it missed measured formation enthalpies by 0.03 eV per atom and volumes by 1% on average. Its competing phases and elements may have used any of our builds. Put on one zero, their energies agreed within 0.13 meV per atom in nine of ten, but about one magnetic run in fifty ended in another state."}, "notes": ["A learned potential took the relaxation's first steps, and DFT finished it. No distortion of lower symmetry was looked for, except any that an order of spins or orbitals brings, so the crystal may be unstable against one.", "The hull is built from a list of measured and predicted phases of these elements, in the same method. Most of those were relaxed by a learned potential and then loosely by DFT, which in a few left the potential's cell as it was.", "The energies of the metals with a U, and of O₂, F₂ and Cl₂, each have a shift that is fitted to measured formation enthalpies.", "A label such as O1 counts that element's sites, in the structure's order.", "The formation energy is relative to bcc Na, bcc Li, Mn's fitted energy and O₂'s fitted energy.", "Our list of phases has no other structure of this formula, so none was compared.", "In our tests on oxides, the gap in r²SCAN with a U missed measured ones by 0.5 eV on average, and was about as often too wide as too narrow.", "r²SCAN+U can choose the wrong magnetic order, or give one to a crystal that really has none."], "caution": "Some of these results are doubtful; see the notes after them.", "structure": {"cell": {"a": 7.007, "b": 5.168, "c": 4.995}, "sites": [["Na", "2a", 0, 0.2095, 0], ["Li", "4b", 0.2486, 0.3186, 0.4842], ["Mn", "2a", 0, 0.8097, 0.4729], ["O", "2a", 0, 0.1339, 0.5327], ["O", "2a", 0, 0.7673, 0.136], ["O", "4b", 0.1981, 0.6716, 0.601]], "relaxed_in": "r²SCAN+U (U = 1.7 eV on Mn)", "before_relaxation": {"source": "a calculated one from the Open Quantum Materials Database", "space_group": "Pmn2_1", "cell": {"a": 7.024, "b": 5.128, "c": 4.982}, "sites": [["Na", "2a", 0, 0.2147, 0], ["Li", "4b", 0.2482, 0.3151, 0.4889], ["Mn", "2a", 0, 0.8105, 0.4768], ["O", "2a", 0, 0.1413, 0.538], ["O", "2a", 0, 0.7701, 0.1344], ["O", "4b", 0.2006, 0.6708, 0.6058]]}}, "values": {"formation_energy_eV_per_atom": -1.926, "energy_above_hull_meV_per_atom": 46, "band_gap_eV": 2.22, "gap_is_direct": true, "least_direct_gap_eV": 2.22, "density_g_per_cm3": 2.86, "volume_Å3_per_atom": 11.31, "magnetic_order": "ferromagnetic", "kind_of_order_is_decided_in_this_method": true, "net_moment_μB_per_formula_unit": 2.0, "dimensions_of_bonding": 3, "is_polar": true, "nearest_neighbours_Å": {"Mn–O": 1.69, "Li–O": 1.95, "Na–O": 2.26}, "neighbours": {"Na": "6 O (4 at 2.26 to 2.38 and 2 at 2.69 to 2.96 Å) [2 more O at 3.41 Å]", "Li": "4 O (2 at 1.95, 1 at 1.97 and 1 at 2.00 Å) [LiO₄ tetrahedron, angles 102 to 129°]", "Mn": "4 O (2 at 1.69 and 2 at 1.70 Å) [MnO₄ tetrahedron]", "O1": "1 Mn at 1.70 Å, 2 Li at 2.00 Å and 2 Na at 2.37 and 2.69 Å", "O2": "1 Mn at 1.70 Å, 2 Li at 1.97 Å and 2 Na at 2.38 and 2.96 Å", "O3": "1 Mn at 1.69 Å, 2 Li at 1.95 Å and 1 Na at 2.26 Å"}, "shortest_distances_of_other_pairs_Å": {"Na–Li": 3.01, "Li–Mn": 3.08, "Li–Li": 3.12, "Na–Mn": 3.14}, "lowest_mixture_of_other_formulas": [{"formula": "Li2MnO3", "space_group": "C2/m", "share_of_atoms": 0.5, "formation_energy_eV_per_atom": -2.198, "structure_is_from": "the Materials Project"}, {"formula": "NaLiO2", "space_group": "P6_3/mmc", "share_of_atoms": 0.25, "formation_energy_eV_per_atom": -1.466, "structure_is_from": "our own calculations"}, {"formula": "Na3LiMn2O6", "space_group": "C2/m", "share_of_atoms": 0.25, "formation_energy_eV_per_atom": -2.026, "structure_is_from": "Alexandria"}], "energy_above_that_mixture_meV_per_atom": 46}, "notes_on_the_results": {"notes": ["Through its 6 O, Na shares edges with 4 Li and 1 Mn, and corners with 4 Na (Na–O–Na 150 to 162°), 4 Li and 4 Mn. Through its 4 O, Li shares edges with 2 Na, and corners with 2 Na, 4 Li (Li–O–Li 106 to 127°) and 4 Mn. Through its 4 O, Mn shares an edge with 1 Na, and corners with 4 Na and 8 Li.", "The relaxed crystal is itself among the listed phases, one from OQMD.", "Occupations of the d shells' natural orbitals, out of 1 for each spin, with U = 1.7 eV on Mn: Mn, majority 0.99 × 2, 0.49, 0.48 × 2 and minority 0.38 × 3, 0.26, 0.24.", "The electrons with a U may settle in several states, and this is the lowest that a search found in this cell.", "The band gap is direct, at Γ. Both edges of the gap belong to the majority spin. The valence bands are as high at a point near k = (0.25, 0, 0), to within 0.01 eV. Here k is in the reciprocal axes of the conventional cell."]}, "run_times": {"relaxation_and_ground_state": ["The learned potential PET-OMat, first guess at the structure, which DFT may not use (16 atoms): 12 s on 4 vCPUs (Intel Xeon).", "r²SCAN+U single point, 12 runs: from 8 s (16 atoms, 36 k-points, spin-polarised, light settings) to 2.0 min (32 atoms, 128 k-points, spin-polarised) on 4 vCPUs, summing to 7.5 min.", "r²SCAN+U single point, 10 runs (spin-polarised): from 7 s (32 atoms, 32 k-points, light settings) to 1.8 min (64 atoms, 64 k-points) on 16 vCPUs, summing to 4.6 min.", "r²SCAN+U search for the lowest filling of the orbitals, 2 runs (16 atoms, spin-polarised, light settings): 10 s (18 k-points) and 27 s (3×3×3 k-mesh) on 4 vCPUs (Intel Xeon).", "r²SCAN+U relaxation (16 atoms, 72 k-points, spin-polarised, 7 steps): 39 s on 4 vCPUs (AMD EPYC).", "r²SCAN+U single point with band energies, 2 runs (16 atoms, 256 k-points, spin-polarised): 36 s (bands at 17 k-points) and 78 s (bands at 91 k-points) on 4 vCPUs (Intel Xeon 6975P-C).", "Together these used 2.0 vCPU-hours."]}}